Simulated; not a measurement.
{"material": "amorphous SiO₂/largely crystalline HfO₂ with an oxide layer of 75% Li and 25% Sc", "family": "dipole layers between amorphous silica and largely crystalline hafnia", "design": {"dopant": "Li", "codopant": "Sc", "share": 25}, "added_cations_1e14_per_cm2": {"Li": 5.44, "Sc": 1.81}, "method": "Learned potentials made this structure. NEP89 quenched the two films, and PET-MAD relaxed them, and then, with every mass set to 25 u, melted the middle of the stack at 5000 K, held it at 3200 K for 4.5 ps, cooled it to 1400 K in 9 ps and then to 100 K, and relaxed it. r²SCAN at 500 eV (PAW, Γ point, dipole correction) then relaxed it for up to 12 steps, towards 0.12 eV/Å. Atoms tagged 0 stayed where the potentials put them, and those tagged 2 moved as one body. The undoped stacks' and crystalline oxides' values were calculated beforehand in the DFT code, with the same PAW files. A threshold shift is the vacuum step of a blank, which is the same stack with a layer of HfO₂, less this stack's.", "check_against_measurements": "This method missed its check: for six elements, differences between mean shifts were 0.32 V off, where 0.25 was allowed and predicting no change gives 0.44. That supports a large change's direction, and not its size. The other quantities are unchecked. No measured shift was compared for Li. Measured with Sc alone, in other stacks: −0.05 V for a whole film of its oxide, with fixed charge taken out (Adachi et al., ECS Transactions 11(4), 157, 2007).", "limits": "There is no silicon channel, gate metal or fixed charge, and the layer was put at the interface by hand. The potentials have no explicit long-range electrostatics. PET-MAD's energies favour large dipoles more than r²SCAN's do, so it probably exaggerates differences between layers. The slab's free faces can set its gap. The melt's height is fixed by an assumed volume for each oxide, which the added thickness mostly repeats.", "note": "This is one small glass. Its step scatters from glass to glass by 0.6 to 1.2 V, depending on the layer, so only the mean of many is a prediction. A state's shares are as the DFT code divides it among the atoms, and another division would give other shares.", "zero_of_the_shifts": "The blank only adds HfO₂ to HfO₂, which should shift nothing, yet its vacuum step lies 0.26 ± 0.05 V from that of the stack with no layer, for an unknown cause. So the zero of these shifts is unsure by about that much, and those from the blank were mostly more negative than the measured ones.", "threshold_shift_of_all_cells_V": {"mean": -0.676, "standard_error": 0.066, "cells": 127, "mean_from_the_stack_with_no_layer": -0.414}, "r2SCAN": {"vacuum_step_hafnia_less_silica_eV": -1.518, "slab_gap_eV": 4.257, "highest_filled_state_shares": {"Si": 0.02, "O": 0.93, "Hf": 0.01, "Li": 0.03, "Sc": 0.01}, "lowest_empty_state_shares": {"Si": 0.0, "O": 0.39, "Hf": 0.61, "Li": 0.0, "Sc": 0.0}, "threshold_shift_V": -0.574, "largest_force_left_eV_per_angstrom": 0.322, "dopants": {"Li": {"effective_coordination_number": 3.09, "oxygen_bond_angstrom": 1.98, "share_of_its_oxygens_on_Si": 0.47, "share_of_its_oxygens_on_Hf": 0.65}, "Sc": {"effective_coordination_number": 4.67, "oxygen_bond_angstrom": 2.062, "share_of_its_oxygens_on_Si": 0.6, "share_of_its_oxygens_on_Hf": 0.4}}, "Si_O_Si_bridges": 43, "oxygens_on_one_Si": 10, "O_O_bonds": 0}, "structure_from_the_learned_potentials": {"cell_angstrom": [10.5, 10.5, 28.0], "elements": "Si O Si Si Si O O O O Si O O Si O O O O O Si O O Si O O Si Si O Si O Si O O O O Si O O Si O Si O O O Si Si O Si Si Si O Si O O O Si O O O O O O O O Si O O O O O Si O O O Hf Hf Hf Hf Hf Hf O Hf O Hf O O O O O Hf Hf O O O O Hf O O O Hf O O O O O Hf O O O O Hf Hf Hf Hf O O O O O O O O Hf O Hf O O O Hf O O O O Hf O O O O Hf O Hf O O Hf O O O Li O O Sc Li Li Li Li O Sc Li O", "tags": "11110110001110111110001100100110001001000111100100111100011001000011011112122121111121212221122221111212121121221211221111211221112211222222122211111111111111", "positions_angstrom": [[1.362, 3.098, 14.321], [10.441, 2.342, 14.611], [7.341, 8.574, 11.45], [2.698, 7.939, 9.352], [8.864, 7.868, 6.44], [9.025, 2.05, 12.495], [1.376, 5.293, 11.657], [5.533, 2.681, 6.777], [7.373, 4.471, 6.137], [2.384, 2.802, 8.993], [3.713, 6.325, 12.225], [8.966, 3.712, 10.469], [4.666, 4.976, 11.79], [10.433, 10.126, 8.668], [3.371, 9.398, 9.359], [8.845, 1.21, 9.9], [6.494, 8.139, 10.061], [3.204, 1.592, 9.702], [7.874, 7.467, 9.463], [9.747, 3.645, 5.488], [7.304, 3.575, 8.581], [9.928, 2.061, 5.868], [5.777, 5.13, 12.908], [1.737, 10.167, 13.924], [4.35, 5.27, 8.897], [6.373, 3.944, 7.288], [2.046, 7.727, 10.794], [0.784, 9.171, 7.656], [3.167, 4.187, 8.778], [2.098, 6.695, 11.999], [1.465, 2.823, 12.732], [6.188, 0.344, 5.758], [8.029, 0.079, 7.604], [1.421, 7.861, 8.341], [1.924, 3.77, 11.54], [2.064, 2.247, 7.529], [4.922, 0.519, 8.111], [9.023, 2.809, 13.938], [10.311, 8.581, 6.519], [8.949, 4.845, 6.27], [3.718, 6.763, 8.977], [1.287, 8.232, 15.56], [8.762, 8.086, 10.723], [8.505, 4.501, 9.137], [4.152, 0.3, 9.521], [1.906, 10.106, 6.973], [2.13, 1.106, 6.396], [8.4, 2.282, 11.02], [5.07, 1.144, 6.611], [5.334, 5.141, 7.628], [6.184, 0.732, 11.895], [5.201, 6.22, 15.377], [5.004, 0.245, 10.899], [7.912, 5.882, 9.669], [7.746, 10.481, 5.998], [3.649, 1.097, 5.813], [9.071, 6.394, 5.765], [5.196, 5.087, 10.266], [5.872, 0.714, 13.491], [9.815, 1.931, 7.497], [0.899, 1.515, 5.398], [7.394, 10.147, 11.744], [9.45, 4.824, 7.827], [9.256, 0.728, 8.436], [8.181, 7.773, 7.925], [7.981, 8.925, 5.558], [3.555, 3.787, 11.728], [6.79, 2.136, 11.295], [8.751, 1.072, 5.281], [2.085, 8.646, 14.197], [6.838, 7.774, 12.738], [1.314, 3.181, 10.144], [3.556, 8.582, 17.202], [6.989, 9.181, 22.29], [5.171, 7.369, 17.057], [8.739, 6.597, 21.191], [5.236, 1.345, 21.188], [3.259, 4.948, 18.617], [5.236, 6.595, 21.192], [5.189, 6.03, 18.828], [7.175, 5.22, 18.585], [8.91, 4.402, 13.86], [8.568, 2.585, 17.3], [3.204, 6.125, 17.01], [1.735, 10.476, 22.659], [8.748, 3.815, 18.918], [10.492, 5.188, 20.712], [1.652, 6.346, 19.083], [10.488, 9.184, 22.291], [1.736, 6.595, 21.195], [10.484, 10.438, 20.707], [1.86, 1.11, 19.065], [3.845, 3.338, 17.692], [3.485, 10.433, 20.704], [10.488, 3.932, 22.293], [6.988, 2.458, 20.901], [1.735, 2.782, 22.716], [6.978, 0.992, 16.975], [8.44, 8.083, 16.222], [6.498, 8.885, 15.956], [8.768, 6.363, 19.152], [8.738, 8.033, 22.718], [7.984, 2.159, 15.019], [5.236, 10.474, 22.661], [6.971, 10.279, 18.615], [10.488, 7.714, 20.901], [1.465, 9.196, 18.501], [6.833, 3.767, 17.211], [8.735, 10.474, 22.665], [3.635, 10.114, 18.55], [8.738, 1.346, 21.19], [3.488, 9.181, 22.289], [10.425, 0.018, 18.582], [1.737, 8.035, 22.719], [5.272, 0.976, 19.077], [8.789, 9.821, 15.066], [6.989, 10.431, 20.705], [3.486, 7.708, 20.903], [5.526, 8.922, 18.591], [8.841, 9.298, 17.958], [3.696, 8.371, 14.179], [7.076, 0.228, 15.083], [10.487, 2.466, 20.898], [2.146, 2.214, 17.321], [10.38, 6.638, 17.029], [6.988, 7.708, 20.902], [8.734, 5.224, 22.662], [1.743, 7.599, 17.344], [8.651, 1.155, 19.052], [1.439, 4.679, 14.678], [5.237, 2.782, 22.715], [3.483, 5.181, 20.709], [10.318, 5.134, 18.497], [0.024, 1.46, 17.202], [6.985, 5.182, 20.707], [3.486, 2.459, 20.901], [5.235, 5.223, 22.665], [3.486, 3.93, 22.292], [8.739, 2.782, 22.718], [1.734, 1.347, 21.187], [1.47, 3.897, 18.345], [5.238, 8.033, 22.715], [6.987, 3.93, 22.29], [1.737, 5.225, 22.672], [2.421, 2.359, 15.266], [1.445, 7.426, 13.247], [0.038, 0.194, 14.484], [8.783, 6.887, 14.744], [3.494, 0.742, 16.974], [10.123, 5.51, 15.192], [3.264, 5.269, 15.353], [5.371, 2.256, 17.568], [6.509, 4.814, 15.515], [7.92, 5.992, 13.159], [7.176, 6.696, 17.173], [5.152, 7.139, 13.645], [3.11, 0.627, 14.776], [9.686, 4.182, 16.659]]}, "structure_after_r2SCAN": {"cell_angstrom": [10.5, 10.5, 28.0], "elements": "Si O Si Si Si O O O O Si O O Si O O O O O Si O O Si O O Si Si O Si O Si O O O O Si O O Si O Si O O O Si Si O Si Si Si O Si O O O Si O O O O O O O O Si O O O O O Si O O O Hf Hf Hf Hf Hf Hf O Hf O Hf O O O O O Hf Hf O O O O Hf O O O Hf O O O O O Hf O O O O Hf Hf Hf Hf O O O O O O O O Hf O Hf O O O Hf O O O O Hf O O O O Hf O Hf O O Hf O O O Li O O Sc Li Li Li Li O Sc Li O", "tags": "11110110001110111110001100100110001001000111100100111100011001000011011112122121111121212221122221111212121121221211221111211221112211222222122211111111111111", "positions_angstrom": [[1.133, 3.012, 14.376], [10.219, 2.229, 14.622], [7.226, 8.555, 11.428], [2.701, 7.937, 9.329], [8.864, 7.868, 6.44], [8.844, 2.03, 12.516], [1.308, 5.258, 11.633], [5.533, 2.681, 6.777], [7.373, 4.471, 6.137], [2.384, 2.802, 8.993], [3.585, 6.313, 12.302], [8.93, 3.709, 10.483], [4.569, 4.988, 11.854], [10.433, 10.126, 8.668], [3.34, 9.403, 9.324], [8.836, 1.218, 9.898], [6.429, 8.133, 10.005], [3.212, 1.598, 9.696], [7.827, 7.46, 9.458], [9.747, 3.645, 5.488], [7.304, 3.575, 8.581], [9.928, 2.061, 5.868], [5.664, 5.147, 12.997], [1.218, 9.795, 14.614], [4.35, 5.27, 8.897], [6.373, 3.944, 7.288], [2.046, 7.712, 10.758], [0.784, 9.171, 7.656], [3.167, 4.187, 8.778], [1.987, 6.684, 11.954], [1.365, 2.806, 12.787], [6.188, 0.344, 5.758], [8.029, 0.079, 7.604], [1.421, 7.861, 8.341], [1.861, 3.728, 11.577], [2.064, 2.247, 7.529], [4.922, 0.519, 8.111], [8.797, 2.724, 13.987], [10.311, 8.581, 6.519], [8.949, 4.845, 6.27], [3.718, 6.763, 8.977], [1.27, 7.237, 15.468], [8.669, 8.046, 10.755], [8.5, 4.504, 9.139], [4.133, 0.292, 9.505], [1.906, 10.106, 6.973], [2.13, 1.106, 6.396], [8.325, 2.279, 11.004], [5.07, 1.144, 6.611], [5.334, 5.141, 7.628], [6.138, 0.709, 11.856], [4.749, 6.205, 15.426], [4.947, 0.188, 10.894], [7.861, 5.873, 9.639], [7.746, 10.481, 5.998], [3.649, 1.097, 5.813], [9.071, 6.394, 5.765], [5.116, 5.103, 10.328], [5.808, 0.676, 13.443], [9.815, 1.931, 7.497], [0.899, 1.515, 5.398], [7.349, 10.136, 11.681], [9.45, 4.824, 7.827], [9.256, 0.728, 8.436], [8.181, 7.773, 7.925], [7.981, 8.925, 5.558], [3.489, 3.767, 11.786], [6.703, 2.116, 11.214], [8.751, 1.072, 5.281], [1.779, 8.338, 14.33], [6.607, 7.82, 12.707], [1.308, 3.137, 10.158], [3.079, 8.48, 17.289], [6.523, 9.046, 22.388], [4.703, 7.239, 17.158], [8.273, 6.462, 21.289], [4.771, 1.21, 21.286], [2.828, 4.797, 18.74], [4.771, 6.46, 21.29], [4.756, 5.918, 18.982], [6.71, 5.106, 18.668], [8.69, 4.314, 13.932], [8.144, 2.517, 17.327], [2.87, 5.999, 17.188], [1.27, 10.341, 22.757], [8.306, 3.713, 18.968], [10.026, 5.053, 20.81], [1.194, 6.237, 19.165], [10.022, 9.049, 22.389], [1.271, 6.46, 21.293], [10.018, 10.303, 20.804], [1.391, 0.993, 19.156], [3.412, 3.149, 17.936], [3.02, 10.298, 20.802], [10.022, 3.796, 22.39], [6.523, 2.323, 20.998], [1.269, 2.647, 22.814], [6.56, 0.897, 17.016], [8.012, 7.928, 16.353], [6.086, 8.765, 15.896], [8.297, 6.246, 19.251], [8.273, 7.898, 22.816], [7.767, 2.05, 15.08], [4.771, 10.339, 22.759], [6.537, 10.209, 18.697], [10.023, 7.579, 20.998], [0.91, 9.1, 18.428], [6.396, 3.679, 17.241], [8.27, 10.339, 22.763], [3.211, 10.009, 18.641], [8.273, 1.211, 21.288], [3.022, 9.046, 22.387], [9.94, -0.067, 18.665], [1.272, 7.9, 22.817], [4.818, 0.864, 19.173], [8.474, 9.691, 15.281], [6.524, 10.296, 20.803], [3.021, 7.572, 21.001], [5.095, 8.84, 18.605], [8.343, 9.198, 18.091], [3.407, 8.351, 14.173], [6.776, 0.101, 15.145], [10.021, 2.331, 20.996], [1.7, 2.116, 17.419], [9.873, 6.652, 17.144], [6.523, 7.573, 20.999], [8.269, 5.089, 22.76], [1.319, 7.426, 17.462], [8.184, 1.073, 19.142], [1.115, 4.578, 14.75], [4.772, 2.647, 22.813], [3.018, 5.046, 20.807], [9.848, 5.045, 18.576], [-0.437, 1.357, 17.26], [6.519, 5.047, 20.805], [3.021, 2.324, 20.999], [4.77, 5.088, 22.763], [3.02, 3.795, 22.39], [8.273, 2.647, 22.816], [1.269, 1.212, 21.285], [1.014, 3.81, 18.403], [4.772, 7.898, 22.813], [6.522, 3.795, 22.388], [1.272, 5.09, 22.769], [2.114, 2.239, 15.378], [1.182, 7.472, 13.068], [-0.358, 0.16, 14.876], [8.372, 6.773, 14.848], [3.056, 0.632, 17.087], [9.828, 5.49, 15.261], [2.582, 5.724, 15.312], [4.927, 2.122, 17.611], [5.909, 4.656, 15.478], [7.59, 5.801, 13.24], [6.699, 6.599, 17.287], [4.964, 7.209, 13.742], [2.645, 0.364, 15.178], [9.302, 4.136, 16.734]]}, "run_times": ["melt and quench of 2 cells with the learned potential PET-MAD, 64 runs (158 atoms): 2,094 to 6,253 s each on 4 vCPUs (AMD EPYC, Intel Xeon).", "r²SCAN relaxation, 127 runs (158 atoms): 86 to 1,004 s each on 16 vCPUs (AMD EPYC, Intel Xeon).", "HSE06 single point, 4 runs (158 atoms): 359 to 595 s each on 16 vCPUs (AMD EPYC, Intel Xeon)."]}